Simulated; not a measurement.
{"formula": "Fe2Rh4InAl", "space_group": "P4/mmm", "property": "relaxed structure and formation energy", "method": {"name": "r²SCAN", "program": "dft", "known_error": "On magnetic metals in our tests, it missed measured formation enthalpies by 0.08 eV per atom and volumes by 2% on average. Its competing phases and elements may have used any of our builds. Put on one zero, their energies agreed within 0.13 meV per atom in nine of ten, but about one magnetic run in fifty ended in another state."}, "notes": ["A learned potential took the relaxation's first steps, and DFT finished it. No distortion of lower symmetry was looked for, except any that an order of spins or orbitals brings, so the crystal may be unstable against one.", "The hull is built from a list of measured and predicted phases of these elements, in the same method. Most of those were relaxed by a learned potential and then loosely by DFT, which in a few left the potential's cell as it was.", "In our tests the cohesive energies of 22 transition metals missed by 0.4 eV per atom on average, and a compound carries its elements' errors in proportion.", "The states at the Fermi level are averaged over about 0.1 eV.", "A label such as Fe1 counts that element's sites, in the structure's order.", "Our list of phases has no other structure of this formula, so none was compared.", "r²SCAN puts the magnetic metals Cr, Fe and Co too low in energy beside many of their compounds, so one that has been made can seem unstable, most of all where that element is among its competing phases. In our tests, the formation energies of CoSb, Co₂P, Zr₂Co, HfCo₂, FeGe, FeSi and Cr₃Si lay about 0.1 to 0.2 eV per atom above measured ones, but those of Pt's alloys with Cr or Fe (CrPt₃, FePt, FePt₃ and Fe₃Pt) lay about as far below.", "r²SCAN can give a metal moments that are too large, or that the real one lacks, and can choose the wrong order."], "structure": {"cell": {"a": 4.225, "c": 6.331}, "sites": [["Fe", "1a", 0, 0, 0], ["Fe", "1d", 0.5, 0.5, 0.5], ["Rh", "4i", 0, 0.5, 0.2338], ["In", "1b", 0, 0, 0.5], ["Al", "1c", 0.5, 0.5, 0]], "relaxed_in": "r²SCAN", "before_relaxation": {"source": "a calculated one from the Open Quantum Materials Database", "space_group": "P4/mmm", "cell": {"a": 4.254, "c": 6.387}, "sites": [["Fe", "1a", 0, 0, 0], ["Fe", "1d", 0.5, 0.5, 0.5], ["Rh", "4i", 0, 0.5, 0.2326], ["In", "1b", 0, 0, 0.5], ["Al", "1c", 0.5, 0.5, 0]]}}, "values": {"formation_energy_eV_per_atom": -0.541, "energy_above_hull_meV_per_atom": 7, "cohesive_energy_eV_per_atom": 5.18, "band_gap_eV": 0.0, "states_at_fermi_level_per_eV_per_atom": 0.41, "unenhanced_sommerfeld_coefficient_mJ_per_K2_per_mol_of_atoms": 0.98, "density_g_per_cm3": 9.77, "volume_Å3_per_atom": 14.13, "magnetic_order": "ferromagnetic", "kind_of_order_is_decided_in_this_method": true, "net_moment_μB_per_formula_unit": 8.96, "dimensions_of_bonding": 3, "is_polar": false, "nearest_neighbours_Å": {"Fe–Rh": 2.58, "Rh–Al": 2.58, "Rh–In": 2.7}, "neighbours": {"Fe1": "8 Rh at 2.58 Å and 4 Al at 2.99 Å", "Fe2": "8 Rh at 2.70 Å and 4 In at 2.99 Å", "Rh": "4 Fe (2 at 2.58 and 2 at 2.70 Å), 2 Al at 2.58 Å, 2 In at 2.70 Å and 5 Rh (1 at 2.96 and 4 at 2.99 Å)", "In": "8 Rh at 2.70 Å and 4 Fe at 2.99 Å", "Al": "8 Rh at 2.58 Å and 4 Fe at 2.99 Å"}, "lowest_mixture_of_other_formulas": [{"formula": "Rh2FeAl", "space_group": "Fm-3m", "share_of_atoms": 0.5, "formation_energy_eV_per_atom": -0.721, "structure_is_from": "the Materials Project"}, {"formula": "FeRh", "space_group": "Pm-3m", "share_of_atoms": 0.25, "formation_energy_eV_per_atom": -0.235, "structure_is_from": "the Materials Project"}, {"formula": "RhIn", "space_group": "Pm-3m", "share_of_atoms": 0.25, "formation_energy_eV_per_atom": -0.515, "structure_is_from": "the Materials Project"}], "energy_above_that_mixture_meV_per_atom": 7}, "notes_on_the_results": {"notes": ["The formation energy is relative to ferromagnetic bcc Fe, fcc Rh, tetragonal In and fcc Al."]}, "run_times": {"relaxation_and_ground_state": ["The learned potential PET-OMat, first guess at the structure, which DFT may not use (8 atoms): 10 s on 4 vCPUs (AMD EPYC).", "r²SCAN single point, 12 runs: from 8 s (8 atoms, 384 k-points, light settings) to 30 s (16 atoms, 196 k-points, spin-polarised, light settings) on 4 vCPUs (AMD EPYC), summing to 3.4 min.", "r²SCAN single point, 6 runs (spin-polarised): from 12 s (16 atoms, 250 k-points, light settings) to 32 s (32 atoms, 192 k-points) on 16 vCPUs (AMD EPYC), summing to 99 s.", "r²SCAN relaxation, 4 runs (spin-polarised): from 11 s (8 atoms, 360 k-points, 5 steps) to 28 s (32 atoms, 100 k-points, 6 steps) on 16 vCPUs (AMD EPYC), summing to 69 s.", "r²SCAN single point with band energies (8 atoms, 810 k-points, bands at 186 k-points, spin-polarised): 15 s on 16 vCPUs (AMD EPYC).", "Together these used 63 vCPU-minutes."]}}